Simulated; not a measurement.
{"conductor": "CuAl2 (θ phase)", "boundary": "Σ5 (310)[001] symmetric tilt boundary", "disorientation_deg": 36.9, "guest": "P in place of Al", "series": ["The resistance that guests add to the Σ5 (310)[001] symmetric tilt boundary of CuAl2 (θ phase)", "The resistance that P adds to conductors' grain boundaries"], "method": "Landauer transmission at zero bias between two semi-infinite perfect crystals, from plane-wave PAW DFT in our DFT code, in r²SCAN, PBEsol and LAK (the meta-GGA of Lebeda, Aschebrock and Kümmel), all on one structure. The junction's potential comes from a slab of 162 atoms, with about 15 Å or more of each crystal, k-points that span 38 Å or more, a Gaussian smearing of 0.1 eV and no search for lower electronic states. Each crystal's potential comes from a bulk run of its own. The plane waves fade out smoothly around 450 eV in r²SCAN, 360 eV in PBEsol and 570 eV in LAK. The conductance per area, G, is averaged over the electrons' energies at 300 K, with the atoms at rest, and is summed over 1,394 inequivalent k-points in r²SCAN, which the program refined. With G₁ and G₂ the perfect crystals' ballistic conductances, the specific resistance is 1/G − (1/G₁ + 1/G₂)/2, a formula that takes the arriving electrons' directions to be randomised. 1 fΩ m² is 10⁻¹⁵ Ω m². Those sizes and methods are of the cell with 2.2 guests per nm². The clean boundary has the same cutoffs, in its own repeat.", "structure_found_by": "The clean boundary is flat, ordered and at 0 K. 829 trials on interatomic potentials, ranked by the learned potential PET-MAD, proposed its forms, at the crystal's own composition. r²SCAN relaxed the best in a periodic bicrystal, whose boundaries are about 13 Å apart, and this is the lowest that ended soundly, or the simplest that ties with it. It was then set between two perfect crystals at r²SCAN's lattice, which were held at the offset of that bicrystal's grains, and r²SCAN relaxed the 21 Å between them again, in a slab with about 7 Å or more of each. At 1.1 guests per nm², a learned potential proposed the guest's sites, r²SCAN relaxed 6 of them, and the lowest sound one was taken. Each denser cell starts from that site in a smaller repeat, with no new search, so it needn't be the lowest form at its coverage, and whether it would form wasn't calculated. Every cell was relaxed as a bicrystal with guests at one of its two boundaries, whose grains could part and slide, and then between perfect crystals as the clean one was. The guests are an ordered array, and not a random one. The dilute guest had no moment over 0.1 μB, so no cell has spin.", "tests": "On 15 ordered grain boundaries in 11 conductors, 25 Å of each crystal in the slab changed the resistance by at most 0.5%. Relaxing a region about 10 Å thicker around each of those boundaries changed its resistance by at most 2%. As a second code, SIESTA with TBtrans repeated 200 of our smaller ordered boundaries in PBEsol, on the same structures and by the same formula. Of those, 95 had a guest, and 183 were drawn at random. It gave no result on 2 more. Our DFT code's whole resistance differed from SIESTA's by a median 1.3%, and by at most 20%. In seven null tests, in which the guest was the host's own atom in a shaken supercell, the resistance came within 1.5% of the clean boundary's, and our margin for a real change is twice that. Without the refined run, what the guests add in the main method moved by a median 0.2% of the clean boundary's resistance, and by at most 3%, in 51 cells of 19 cases. A null test at copper's coherent twin was then 3.6% off, so without that run the margin is 7% at a boundary that reflects under a tenth.", "lab_check": "We found no usable measurement of what a known amount of an impurity adds to a boundary's resistance. On elemental metals' clean boundaries this method missed its lab check, as in earlier studies, since real polycrystals resisted up to several times as much.", "doubts": ["Some of these results are doubtful; see the notes after them."], "the_dilute_site": {"about": "In r²SCAN, PBEsol and RPBE, on r²SCAN's structures, scaled to each method's lattice, at a fixed length and at 0 K. A negative energy favours the boundary over the guest's lowest such site in the bulk. In 20 tests, twice the area moved such an energy by about 0.04 eV on average (3 to 6% of the mean size), and by 0.2 eV at most. The lab check above isn't of these energies.", "sort": "in place of Al", "distance_from_the_boundary's_plane_A": 0.01, "segregation_energy_eV": {"r²SCAN": -0.51, "PBEsol": -0.49, "RPBE": -0.5}}, "by_coverage": [{"guests_per_nm2": 1.1, "guests'_spacing_along_their_rows_and_between_those_A": [9.6, 9.5], "doubts": ["Some of these results are doubtful; see the notes after them."], "results": {"r²SCAN": {"specific_resistance_fOhm_m2": 0.651, "conductance_per_fOhm_m2": 0.5779, "perfect_crystal's_ballistic_conductance_per_fOhm_m2": 0.926, "percent_of_channels_reflected": 37.6, "program's_estimate_of_the_k_sum's_error_in_the_conductance_percent": 0.8}, "PBEsol": {"specific_resistance_fOhm_m2": 0.605, "conductance_per_fOhm_m2": 0.6059, "perfect_crystal's_ballistic_conductance_per_fOhm_m2": 0.957, "percent_of_channels_reflected": 36.7, "program's_estimate_of_the_k_sum's_error_in_the_conductance_percent": 0.8}, "LAK": {"specific_resistance_fOhm_m2": 0.677, "conductance_per_fOhm_m2": 0.5632, "perfect_crystal's_ballistic_conductance_per_fOhm_m2": 0.911, "percent_of_channels_reflected": 38.1, "program's_estimate_of_the_k_sum's_error_in_the_conductance_percent": 0.7}}, "clean_boundary's_specific_resistance_fOhm_m2": {"r²SCAN": 0.502, "PBEsol": 0.447, "LAK": 0.524}, "added_resistance_fOhm_m2": {"r²SCAN": 0.148, "PBEsol": 0.158, "LAK": 0.153}, "added_as_percent_of_the_clean": {"r²SCAN": 30, "PBEsol": 35, "LAK": 29}, "agreement": "All 3 methods with a value have it raise the resistance, by 29% to 35%.", "in_r²SCAN": {"guest's_neighbours_within_1.25_times_its_shortest_bonds_A": {"Al": [2.41, 2.41, 2.5, 2.52, 2.76, 2.79]}, "widening_over_the_clean_boundary_A": 0.01, "grains'_slide_from_the_start_A": 0.0, "largest_change_in_a_distance_under_3.5_A_from_the_start_A": 0.03, "guest's_Bader_charge_e": -2.08}, "notes_on_the_results": {"doubts": ["In r²SCAN and PBEsol and LAK this cell or the clean one lacks the second, refined self-consistent run, so their difference is less sure."]}}, {"guests_per_nm2": 2.2, "guests'_spacing_along_their_rows_and_between_those_A": [4.8, 9.5], "doubts": ["Some of these results are doubtful; see the notes after them."], "results": {"r²SCAN": {"specific_resistance_fOhm_m2": 0.72, "conductance_per_fOhm_m2": 0.5551, "perfect_crystal's_ballistic_conductance_per_fOhm_m2": 0.925, "percent_of_channels_reflected": 40.0, "program's_estimate_of_the_k_sum's_error_in_the_conductance_percent": 0.6}, "PBEsol": {"specific_resistance_fOhm_m2": 0.667, "conductance_per_fOhm_m2": 0.584, "perfect_crystal's_ballistic_conductance_per_fOhm_m2": 0.957, "percent_of_channels_reflected": 39.0, "program's_estimate_of_the_k_sum's_error_in_the_conductance_percent": 0.8}, "LAK": {"specific_resistance_fOhm_m2": 0.757, "conductance_per_fOhm_m2": 0.5385, "perfect_crystal's_ballistic_conductance_per_fOhm_m2": 0.909, "percent_of_channels_reflected": 40.8, "program's_estimate_of_the_k_sum's_error_in_the_conductance_percent": 0.6}}, "clean_boundary's_specific_resistance_fOhm_m2": {"r²SCAN": 0.502, "PBEsol": 0.447, "LAK": 0.524}, "added_resistance_fOhm_m2": {"r²SCAN": 0.218, "PBEsol": 0.22, "LAK": 0.233}, "added_as_percent_of_the_clean": {"r²SCAN": 43, "PBEsol": 49, "LAK": 44}, "agreement": "All 3 methods with a value have it raise the resistance, by 43% to 49%.", "in_r²SCAN": {"guest's_neighbours_within_1.25_times_its_shortest_bonds_A": {"Al": [2.44, 2.44, 2.74, 2.74, 2.8, 2.8]}, "widening_over_the_clean_boundary_A": 0.05, "grains'_slide_from_the_start_A": 0.0, "largest_change_in_a_distance_under_3.5_A_from_the_start_A": 0.32, "guest's_Bader_charge_e": "left out, as the program doubted its basins"}, "notes_on_the_results": {"doubts": ["In r²SCAN and PBEsol and LAK this cell or the clean one lacks the second, refined self-consistent run, so their difference is less sure."]}}], "the_boundary": {"about": "In r²SCAN, for the clean boundary in the periodic bicrystal. A bond joins unlike atoms within 3.2 Å. An atom is disturbed if its neighbours lie, as a root mean square, over a tenth of the shortest bond from their places in either grain.", "lattice_constants_A": [6.001, 6.001, 4.8], "energy_J_m2": 0.273, "excess_volume_A3_per_A2": 0.07, "repeat's_area_A2": 45.5, "the_boundary's_plane_is": "a mirror", "disturbed_atoms_per_nm2": 22.0, "net_bonds_missing_per_nm2": 0.0, "shortest_distances_A": {"bicrystal": {"Al–Al": 2.64, "Al–Cu": 2.38, "Cu–Cu": 2.35}, "bulk": {"Al–Al": 2.7, "Al–Cu": 2.56, "Cu–Cu": 2.4}}}, "structure_at_2.2_guests_per_nm2": {"guest's_place_among_the_atoms_between_counted_from_0": 30, "repeat_in_the_plane_A": [[4.7997, 0.0, 0.0], [2.3999, 9.4891, 0.0]], "lower_crystal": {"fills_the_heights_below_A": 2.879, "vectors_A": [[4.7997, 0.0, 0.0], [-2.3999, 9.4891, 0.0], [-2.3999, 3.7956, 1.8978]], "atoms_A": [["Cu", 5.997, 8.539, 3.828], ["Cu", 8.397, 8.539, 3.828], ["Al", 4.797, 5.088, 5.986], ["Al", 7.197, 10.092, 5.466], ["Al", 4.797, 8.279, 6.07], ["Al", 7.197, 6.901, 5.381]]}, "atoms_between_A": [["Al", 4.797, 3.105, 3.486], ["Al", 4.797, 6.303, 3.555], ["Cu", 5.997, 8.541, 3.823], ["Cu", 3.597, 8.541, 3.823], ["Al", 2.397, 1.288, 4.093], ["Al", 2.397, 4.487, 4.174], ["Al", 2.397, 6.905, 5.372], ["Al", 4.797, 0.606, 5.466], ["Cu", 1.198, 2.844, 5.723], ["Cu", 3.596, 2.845, 5.723], ["Al", 4.797, 5.084, 5.978], ["Al", 4.797, 8.29, 6.063], ["Al", 2.397, 1.206, 7.278], ["Al", 2.397, 4.414, 7.339], ["Cu", 3.598, 6.656, 7.602], ["Cu", 5.996, 6.656, 7.601], ["Al", 2.397, 8.891, 7.871], ["Al", 4.797, 2.56, 7.956], ["Al", 4.797, 5.009, 9.127], ["Al", 4.797, 8.176, 9.254], ["Cu", 3.589, 0.923, 9.538], ["Cu", 1.205, 0.922, 9.537], ["Al", 2.397, 3.213, 9.726], ["Al", 2.397, 6.381, 9.823], ["Al", 4.797, 2.584, 10.944], ["Al", 2.397, 8.772, 11.12], ["Cu", 1.206, 4.784, 11.366], ["Cu", 3.588, 4.784, 11.366], ["Al", 4.797, 6.939, 11.72], ["Al", 2.397, 0.607, 11.789], ["P", 2.399, 2.461, 13.369], ["Al", 4.798, 3.909, 13.37], ["Cu", 6.002, 8.394, 13.37], ["Al", 2.398, 6.029, 13.37], ["Al", 4.797, 1.133, 13.37], ["Cu", 3.593, 8.395, 13.37], ["Al", 2.398, 0.607, 14.951], ["Al", 4.797, 6.939, 15.021], ["Cu", 3.588, 4.784, 15.375], ["Cu", 1.206, 4.783, 15.374], ["Al", 2.397, 8.771, 15.621], ["Al", 4.797, 2.584, 15.796], ["Al", 2.397, 6.38, 16.917], ["Al", 2.397, 3.212, 17.014], ["Cu", 1.205, 0.922, 17.203], ["Cu", 3.589, 0.922, 17.203], ["Al", 4.797, 8.175, 17.487], ["Al", 4.797, 5.008, 17.613], ["Al", 4.797, 2.559, 18.784], ["Al", 2.397, 8.89, 18.869], ["Cu", 5.996, 6.655, 19.139], ["Cu", 3.598, 6.655, 19.139], ["Al", 2.397, 4.413, 19.401], ["Al", 2.397, 1.205, 19.463], ["Al", 4.797, 8.29, 20.678], ["Al", 4.797, 5.083, 20.762], ["Cu", 3.596, 2.844, 21.018], ["Cu", 1.198, 2.843, 21.018], ["Al", 4.797, 0.605, 21.275], ["Al", 2.397, 6.904, 21.368], ["Al", 2.397, 4.486, 22.566], ["Al", 2.397, 1.288, 22.647], ["Cu", 3.597, 8.54, 22.918], ["Cu", 5.997, 8.54, 22.918], ["Al", 4.797, 6.302, 23.186], ["Al", 4.797, 3.104, 23.254]], "upper_crystal": {"fills_the_heights_above_A": 23.861, "vectors_A": [[-4.7997, 0.0, 0.0], [2.3999, -9.4891, 0.0], [2.3999, -3.7956, 1.8978]], "atoms_A": [["Cu", 1.197, 0.946, 17.219], ["Cu", -1.203, 0.946, 17.219], ["Al", 2.397, 4.398, 19.377], ["Al", -0.003, -0.607, 18.857], ["Al", 2.397, 1.206, 19.461], ["Al", -0.003, 2.584, 18.772]]}}, "notes_on_the_results": {"doubts": ["Its disturbed atoms lie in separate layers, or spread over more than 9 Å, so it may include a fault beside the named boundary, and its values are those of the whole."]}, "run_times": ["r²SCAN relaxation between two leads, in our DFT code (114 atoms): 16 s on one H200.", "r²SCAN relaxation of a bicrystal and its third vector, in our DFT code, 2 runs (84 to 168 atoms): 60 to 183 s each on 32 vCPUs (AMD EPYC 9755, Intel Xeon).", "r²SCAN relaxation of a bicrystal and its third vector, in our DFT code, 2 runs (84 to 168 atoms): 10 to 11 s each on one H100.", "r²SCAN relaxation between two leads, in our DFT code, 2 runs (114 to 228 atoms): 111 to 217 s each on 32 vCPUs (AMD EPYC 9755).", "r²SCAN transmission in our DFT code, 2 runs (162 to 324 atoms): 82 to 390 s each on one H100.", "PBEsol transmission in our DFT code (324 atoms): 298 s on one H100.", "LAK transmission in our DFT code, 2 runs (162 to 324 atoms): 117 to 495 s each on one H100.", "PBEsol transmission in our DFT code, 2 runs (162 atoms): 914 to 1,298 s each on 32 vCPUs (AMD EPYC, AMD EPYC 9755).", "r²SCAN transmission in our DFT code (162 atoms): 3,401 s on 32 vCPUs (Intel Xeon 6975P-C).", "LAK transmission in our DFT code (162 atoms): 3,128 s on 32 vCPUs (AMD EPYC)."]}